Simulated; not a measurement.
{"formula": "HgB4O7", "space_group": "Pmn2_1", "property": "spontaneous polarisation and its reversal", "method": {"name": "r²SCAN, by the Berry phase along a path from a relaxed non-polar structure, at 0 K", "program": "The DFT code, with our own scripts for that structure, the path, the branch and the barrier", "known_error": "No measurement tests this route's polarisation, but those of 22 ferroelectric phases were typically 28% from the measured ones in our tests."}, "notes": ["The polarisation by this route is the change from the reference, a non-polar structure halfway to the reversed crystal, on the one branch that the Berry phase follows over 11 points of a path from there to the crystal, which are interpolated and not relaxed. It is the charge that this route carries, and one that moves other atoms, or turns whole molecules, can give another size or the opposite sign.", "The reference was relaxed with its symmetry held, and is given with its own axes, origin and order of sites.", "The shifts of the crystal's sites run from the reference to the crystal, and are measured from the mean of the O atoms.", "The ideal field comes from the path's steepest slope of the energy against the polarisation, with the whole crystal turning over at once. Real crystals switch at far lower fields, by moving the walls between domains, if they don't break down first.", "Of five far references that were found, DFT was given only the one that a learned potential, PET-OMat, chose after relaxing each itself. No value here is the potential's.", "References were sought only in the crystal's primitive cell. An antipolar order that needs a larger cell wasn't tried, and could lie far lower, even below the crystal.", "The tests that give the known error had no compound of Hg.", "The values leave out spin–orbit coupling.", "The remaining notes are on the crystal's structure and ground state.", "The measured crystal that matches it was made under high pressure, and may be only metastable at normal pressure.", "A real form can lie above another if it is made at high pressure or temperature. DFT can also misrank two forms, as r²SCAN puts rutile above anatase, and hcp Co above bcc.", "The gap in r²SCAN is typically 20 to 30% too narrow, by our tests."], "caution": "Some of these results are doubtful; see the notes after them.", "values": {"spontaneous_polarisation_μC_per_cm2": null, "switching_barrier_upper_bound_meV_per_atom": 213, "polar_well_depth_upper_bound_meV_per_atom": 89.2, "ideal_switching_field_upper_bound_MV_per_cm": 96.2, "polarisation_by_this_route_μC_per_cm2": 121, "its_components_along_the_axes_μC_per_cm2": {"c": 121}, "quanta_between_branches_μC_per_cm2": {"c": 34.2}, "shifts_along_the_polarisation_Å": {"Hg": 0.57, "B1": 0.54, "B2": 0.45, "O1": 0.09, "O2": -0.13, "O3": 0.23, "O4": -0.15}, "reference_band_gap_eV": 1.68, "reference_energy_above_the_crystal_meV_per_atom": 89.2, "reference_structure": {"space_group": "Pmmn", "origin_choice": 2, "cell": {"a": 5.606, "b": 10.253, "c": 4.221}, "sites": [["Hg", "2a", 0.25, 0.25, 0.205], ["B", "4e", 0.25, 0.0016, 0.8057], ["B", "4e", 0.25, 0.6283, 0.3128], ["O", "2b", 0.25, 0.75, 0.181], ["O", "4e", 0.25, 0.1256, 0.7108], ["O", "4e", 0.25, 0.5178, 0.1321], ["O", "4e", 0.25, 0.6125, 0.6323]]}}, "structure": {"cell": {"a": 10.678, "b": 4.39, "c": 4.193}, "sites": [["Hg", "2a", 0, 0.1805, 0], ["B", "4b", 0.1204, 0.6734, 0.4933], ["B", "4b", 0.249, 0.8258, 0.9717], ["O", "2a", 0, 0.7742, 0.3846], ["O", "4b", 0.1343, 0.7287, 0.8321], ["O", "4b", 0.1398, 0.3535, 0.4192], ["O", "4b", 0.2227, 0.8646, 0.3283]], "relaxed_in": "r²SCAN", "starting_structure": "a measured one from the Crystallography Open Database"}, "ground_state": {"method": "r²SCAN", "program": "dft", "energy_above_hull_meV_per_atom": 34, "magnetic_order": "none"}, "notes_on_the_results": {"notes": ["The polarisation is given as this route's and not as the crystal's, since the route breaks covalent bonds of B and O, and so doesn't show that a field could reverse the crystal.", "The path has a hump, 41% of the way from the crystal to the reference. It may be far smaller or absent on a better path, and another route could be easier. Without the hump, the barrier would be the reference's own height.", "The path has a gap at every point that was calculated.", "Another reference, in space group Pmmn, lies 111 meV per atom above the crystal. Its unrelaxed path's barrier is 286 meV per atom. By that route the polarisation would be 16.1 μC/cm² along −c, since other atoms end in other places, and so more or less charge is carried across the crystal.", "Another reference, in space group I4/mmm, lies 682 meV per atom above the crystal. Its unrelaxed path's barrier is 682 meV per atom. It gives the same polarisation.", "The search went on to far references, which take a large shear, or a shift of over 1.2 Å for some atom or 0.56 Å as a root mean square. Their paths' values are printed only for comparison, since a real crystal may well not switch by so long a route.", "A far one, in space group P-1, lies 263 meV per atom above the crystal. Its unrelaxed path's barrier is 882 meV per atom, and it carries 33.2 μC/cm².", "The remaining notes are on the crystal's structure and ground state.", "The crystal lies 34 meV per atom above another structure of this formula, one from the Materials Project in space group Pbca."]}, "run_times": {"this_property": ["r²SCAN relaxation, 16 runs (24 atoms): from 6 s (72 k-points, 2 steps) to 47 s (48 k-points, 23 steps) on 16 vCPUs, summing to 5.2 min.", "r²SCAN relaxation (24 atoms, 36 k-points, 2 steps): 7 s on 4 vCPUs (AMD EPYC).", "r²SCAN single point (24 atoms, 140 k-points): 7 s on 16 vCPUs (AMD EPYC).", "r²SCAN single point (12 atoms, 288 k-points): 13 s on 4 vCPUs (Intel Xeon).", "r²SCAN single point with band energies, 4 runs (24 atoms): from 6 s (100 k-points, bands at 14 k-points) to 14 s (36 k-points, bands at 84 k-points) on 16 vCPUs, summing to 39 s.", "r²SCAN single point with band energies, 5 runs: from 9 s (12 atoms, 75 k-points, bands at 3 k-points) to 23 s (24 atoms, 36 k-points, bands at 12 k-points) on 4 vCPUs (Intel Xeon), summing to 87 s.", "r²SCAN single point with Berry-phase polarisation, 36 runs (24 atoms): from 10 s (256 k-points) to 80 s (288 k-points) on 16 vCPUs, summing to 17 min.", "r²SCAN single point with Berry-phase polarisation, 3 runs (24 atoms): from 42 s to 59 s (both of those: 192 k-points) on 4 vCPUs (Intel Xeon), summing to 2.5 min.", "The learned potential PET-OMat, screening of polarisation-switching paths (24 atoms, 5 paths): 47 s on 4 vCPUs (Intel Xeon).", "r²SCAN relaxation, unconverged (24 atoms, 48 k-points, 30 steps): 60 s on 16 vCPUs (Intel Xeon).", "Together these used 6.8 vCPU-hours."]}}